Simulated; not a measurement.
{"formula": "Ca2InNbO6", "space_group": "P2_1/c", "property": "electric field gradients and quadrupole couplings", "method": {"name": "r²SCAN", "program": "dft", "known_error": "In our tests on 74 crystals, 83 quadrupole couplings of various elements lay typically 10% from the measured ones, and within 25% four times in five, though small ones can be far off."}, "notes": ["The gradients are for atoms at rest. Vzz is the tensor's principal value of largest size. A coupling is the size of eQVzz/h, for the isotope's tabulated quadrupole moment Q (Stone, IAEA, INDC(NDS)-0833, 2021). A site's number counts its element's sites in the structure's order.", "Spin–orbit coupling is left out, which can move the gradients at and beside In. In our tests it moved some heavy elements' by next to nothing, and Bi's in Bi₂Se₃ by over half.", "The remaining notes are on the crystal's structure and ground state.", "In a wide-gap oxide of Ti, V, Nb, Ta, Mo or W, the gap in r²SCAN is typically 0 to 15% below the measured edge of absorption, by our tests."], "caution": "Some of these results are doubtful; see the notes after them.", "structure": {"cell": {"a": 5.512, "b": 5.722, "c": 9.634, "beta": 124.74}, "sites": [["Ca", "4e", 0.2327, 0.0552, 0.7473], ["In", "2a", 0, 0, 0], ["Nb", "2d", 0.5, 0, 0.5], ["O", "4e", 0.1564, 0.1897, 0.4486], ["O", "4e", 0.2547, 0.7123, 0.4403], ["O", "4e", 0.3669, 0.0407, 0.2609]], "relaxed_in": "r²SCAN", "starting_structure": "a calculated one from the Open Quantum Materials Database"}, "values": {"sites": {"Ca": {"Vzz_1e21_V_per_m2": -2.49, "asymmetry": 0.41, "isotope": "43Ca", "quadrupole_coupling_size_MHz": 2.46, "highest_NQR_line_MHz": 0.517}, "In": {"Vzz_1e21_V_per_m2": -2.01, "asymmetry": 0.94, "Vzz_axis": "at 48° to its shortest bond (to O)", "isotope": "115In", "quadrupole_coupling_size_MHz": 37.4, "highest_NQR_line_MHz": 5.77}, "Nb": {"Vzz_1e21_V_per_m2": -1.65, "asymmetry": 0.94, "isotope": "93Nb", "quadrupole_coupling_size_MHz": 12.8, "highest_NQR_line_MHz": 1.97}, "O1": {"Vzz_1e21_V_per_m2": 3.36, "asymmetry": 0.58, "isotope": "17O", "quadrupole_coupling_size_MHz": 2.08, "highest_NQR_line_MHz": 0.589}, "O2": {"Vzz_1e21_V_per_m2": 3.46, "asymmetry": 0.52, "isotope": "17O", "quadrupole_coupling_size_MHz": 2.14, "highest_NQR_line_MHz": 0.613}, "O3": {"Vzz_1e21_V_per_m2": 3.78, "asymmetry": 0.12, "isotope": "17O", "quadrupole_coupling_size_MHz": 2.34, "highest_NQR_line_MHz": 0.7}}}, "ground_state": {"method": "r²SCAN", "program": "dft", "energy_above_hull_meV_per_atom": 0, "magnetic_order": "none"}, "notes_on_the_results": {"notes": ["By Löwdin's projections, In's p orbital along the axis of Vzz holds 0.43 electrons, and the two across it 0.41 each on average. These counts move charge from anions to cations, so they compare only between sites with like neighbours, and to about 0.03 electron. In our tests an imbalance of under 0.2 electron followed the gradient poorly.", "Where the asymmetry is near 1, Vzz's sign and axis say little."]}, "run_times": {"this_property": ["r²SCAN single point with electric field gradients (20 atoms, 150 k-points): 9 s on 16 vCPUs (AMD EPYC).", "r²SCAN single point (20 atoms, 150 k-points): 10 s on 16 vCPUs (AMD EPYC).", "Together these used 5.1 vCPU-minutes."]}}